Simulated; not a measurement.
{"formula": "SrNb4O6", "space_group": "P4/mmm", "property": "electron–phonon coupling and superconductivity", "method": {"name": "Harmonic phonons and their coupling to the electrons by linear response in r²SCAN, without spin–orbit coupling, and then the isotropic Eliashberg equations, with an assumed μ* of 0.13, the conventional value (arXiv:cond-mat/9604124), which we take at the phonons' root mean square energy", "program": "dft", "known_error": "In our tests on 39 superconductors it gave 0.3 to 5.5 times the measured transition temperature, and typically 1.3 times, on 20 its λ was typically 1.5 times the value inferred from experiment, and a few metals that hardly superconduct, or don't, got transitions of up to 12 K."}, "notes": ["The mesh of phonons stands for a supercell 16 Å wide. The electrons' smearing of 0.4 eV, with which the phonons were calculated, can hide a weak charge-density wave. For the sums over the Fermi surface, the phonons and their coupling were interpolated onto a much denser mesh.", "A transition temperature of zero means that none was found down to 0.1 K.", "Our own script gets the gap at 0 K, which is Δ and not 2Δ, from the isotropic transition by Mitrović's fit, the coherence length from that gap, and the penetration depth from λ and the plasma energy, as means over directions for a crystal without defects."], "caution": "Some of these results are doubtful; see the notes after them.", "values": {"electron_phonon_coupling_lambda": 0.35, "lambda_by_the_element_that_moves": {"Sr": 0.02, "Nb": 0.19, "O": 0.14}, "three_lowest_branches_share_of_lambda_percent": 2, "most_strongly_coupled_share_of_the_zone_that_gives_half_of_lambda_percent": 45, "superconducting_temperature_K": 0.14, "superconducting_temperature_at_other_mu_star_K": {"0.10": 0.47, "0.16": 0}, "superconducting_temperature_anisotropic_K": 2.9, "superconducting_temperature_by_mcmillans_formula_K": 0.16, "superconducting_temperature_by_allen_and_dynes_formula_K": 0.16, "superconducting_gap_meV": 0.021, "gap_spread_percent": 250, "london_penetration_depth_nm": 75, "coherence_length_nm": 3500, "sommerfeld_coefficient_with_phonon_enhancement_mJ_per_K2_per_mol_of_formula_units": 7.2, "states_of_both_spins_at_fermi_level_per_eV_per_atom": 0.21, "plasma_energy_eV": 3.1, "root_mean_square_fermi_speed_1e6_m_per_s": 0.47, "coupling_weighted_logarithmic_mean_phonon_energy_meV": 29, "coupling_weighted_root_mean_square_phonon_energy_meV": 37, "lambda_times_mean_square_phonon_energy_meV2": 480, "phonon_energy_below_which_half_of_lambda_lies_meV": 28, "highest_phonon_energy_meV": 93}, "structure": {"cell": {"a": 4.172, "c": 16.238}, "sites": [["Sr", "2g", 0, 0, 0.125], ["Nb", "1c", 0.5, 0.5, 0], ["Nb", "1d", 0.5, 0.5, 0.5], ["Nb", "2h", 0.5, 0.5, 0.2485], ["Nb", "4i", 0, 0.5, 0.3685], ["O", "2e", 0, 0.5, 0.5], ["O", "2f", 0, 0.5, 0], ["O", "2g", 0, 0, 0.3738], ["O", "2h", 0.5, 0.5, 0.119], ["O", "4i", 0, 0.5, 0.2378]], "relaxed_in": "r²SCAN", "starting_structure": "a calculated one from the Materials Project"}, "ground_state": {"method": "r²SCAN", "program": "dft", "energy_above_hull_meV_per_atom": 12, "magnetic_order": "none"}, "notes_on_the_results": {"notes": ["The anisotropic transition temperature is from equations that let the gap vary over the Fermi surface, and follow the density of states away from the Fermi level. At a quarter of that temperature, the middle 90% of the states at the Fermi level have gaps of 0.09 to 0.60 meV, a spread of 250% of their mean. Those gaps fall into two groups, with about 90% of the states near 0.16 and the rest near 0.60 meV.", "The isotropic gap and coherence length may be far off in a crystal with two groups of gaps.", "With an eighth of the points on the mesh for the Fermi surface, λ comes out within 1%, and the transition within 0.1 K. The full mesh's density of states is within 3% of the converged one. There were 2 runs, in which the phonons' mesh, the k-points and the Fermi surface's mesh stood for supercells of the following widths. At 13, 38 and 100 Å, some phonons came out imaginary between the calculated wavevectors. The run at 16, 32 and 97 Å gave this result. Since another run had very soft or imaginary phonons, the crystal may be nearly unstable, and the result is rougher than usual. At q = (0, 0, 0.5), q = (0.5, 0, 0.5) and q = (0.5, 0.5, 0.5) in the reciprocal axes of the cell that is given, where a distortion would double the primitive cell, the phonons are merely interpolated, so an instability there could be missed.", "A run warned that the anisotropic equations gave gaps of both signs. An assumed μ* can then stand for too little repulsion, so their transition temperature may be too high.", "The anisotropic transition temperature is over three times the isotropic one. It and the gaps' spread may rest on the coupling between a few states, which the mesh may not resolve.", "The remaining notes are on the crystal's structure and ground state.", "Another structure of this formula, in space group P4/mmm too but with its atoms arranged differently, lies 7 meV per atom below the crystal."]}, "run_times": {"this_property": ["r²SCAN single point (22 atoms, 32 k-points): 8 s on 4 vCPUs (AMD EPYC).", "r²SCAN single point (22 atoms, 288 k-points): 11 s on 16 vCPUs (AMD EPYC).", "r²SCAN relaxation (22 atoms, 243 k-points, 5 steps): 21 s on 16 vCPUs (AMD EPYC).", "r²SCAN DFPT electron–phonon coupling with its ground state, Boltzmann resistivity and Eliashberg equations, stopped early after an imaginary phonon (22 atoms, 243 k-points, 9-point q-mesh): 15 h on 60 vCPUs (Intel Xeon).", "r²SCAN DFPT electron–phonon coupling with its ground state, Boltzmann resistivity and Eliashberg equations (22 atoms, 128 k-points, 16-point q-mesh, 3,456-point fine k- and q-mesh): 63 min on 60 vCPUs (Intel Xeon).", "Together these used 973 vCPU-hours."]}}